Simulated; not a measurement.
{"formula": "Cs8Sb2Te", "space_group": "Immm", "property": "band gap", "method": {"name": "HSE06, without phonons or spin–orbit coupling, but for the values that name the coupling", "program": "dft", "known_error": "In our tests on 150 semiconductors to which it gave 1 to 4 eV, HSE06 missed the measured gap by 0.3 eV on average, and was up to about 1 eV too narrow in ionic ones."}, "notes": ["HSE06's band edges were sought on its k-mesh, at points where the ground state's bands lie at or near their edges, and where its own levels pointed to a narrower gap. So a place that symmetry doesn't fix is usually taken from those bands, and is only rough.", "The change that spin–orbit coupling makes to the gap is from HSE06 made self-consistent with it.", "In our tests on 16 gaps under 4 eV, HSE06 with the coupling was 0.2 eV narrower than measured on average, and it can be 1 eV narrower in an ionic crystal.", "Coordinates of k are in the reciprocal axes of the conventional cell."], "structure": {"cell": {"a": 6.312, "b": 9.122, "c": 18.987}, "sites": [["Cs", "4g", 0, 0.2759, 0], ["Cs", "4i", 0, 0, 0.1774], ["Cs", "8l", 0, 0.2332, 0.3476], ["Sb", "4j", 0.5, 0, 0.3184], ["Te", "2b", 0, 0.5, 0.5]], "relaxed_in": "r²SCAN+rVV10", "starting_structure": "a calculated one from the Alexandria database"}, "values": {"band_gap_eV": 1.1, "gap_type": "indirect", "valence_top_at": "near k = (0.42, 0, 1)", "conduction_bottom_at": "Γ", "least_direct_gap_eV": 1.39, "least_direct_gap_at": "Γ", "band_gap_with_spin_orbit_eV": 1.04, "least_direct_gap_with_spin_orbit_eV": 1.29}, "ground_state": {"method": "r²SCAN+rVV10", "program": "dft", "energy_above_hull_meV_per_atom": 5, "band_gap_eV": 0.78, "band_gap_with_spin_orbit_eV": 0.73, "magnetic_order": "none"}, "run_times": {"this_property": ["HSE06 single point with band energies (11 atoms, 36 k-points, bands at 4 k-points): 22 s on 32 vCPUs (Intel Xeon).", "HSE06 single point with band energies (11 atoms, 9 k-points, bands at 1 k-point): 15 s on 16 vCPUs (Intel Xeon).", "HSE06+SOC single point with band energies (11 atoms, 9 k-points, bands at 1 k-point): 1.8 min on 32 vCPUs (Intel Xeon).", "Together these used 73 vCPU-minutes."]}}